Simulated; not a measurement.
{"formula": "Ba3AsP2", "space_group": "P-62m", "property": "electric field gradients and quadrupole couplings", "method": {"name": "r²SCAN+rVV10", "program": "dft", "known_error": "In our tests on 74 crystals, 83 quadrupole couplings of various elements lay typically 10% from the measured ones, and within 25% four times in five, though small ones can be far off."}, "notes": ["The gradients are for atoms at rest. Vzz is the tensor's principal value of largest size. A coupling is the size of eQVzz/h, for the isotope's tabulated quadrupole moment Q (Stone, IAEA, INDC(NDS)-0833, 2021). A site's number counts its element's sites in the structure's order."], "caution": "The crystal's structure or ground state is in some doubt; see the notes after the results.", "values": {"sites": {"Ba1": {"Vzz_1e21_V_per_m2": -2.34, "asymmetry": 0.6, "isotope": "137Ba", "quadrupole_coupling_size_MHz": 13.4, "highest_NQR_line_MHz": 7.07}, "Ba2": {"Vzz_1e21_V_per_m2": -5.0, "asymmetry": 0.39, "isotope": "137Ba", "quadrupole_coupling_size_MHz": 28.5, "highest_NQR_line_MHz": 14.6}, "As": {"Vzz_1e21_V_per_m2": 27.1, "asymmetry": 0.0, "Vzz_axis": "along c (towards a neighbouring As)", "isotope": "75As", "quadrupole_coupling_size_MHz": 204, "highest_NQR_line_MHz": 102}, "P": {"Vzz_1e21_V_per_m2": 11.8, "asymmetry": 0.0}}}, "structure": {"cell": {"a": 8.575, "c": 6.416}, "sites": [["Ba", "3f", 0.3094, 0, 0], ["Ba", "3g", 0.6349, 0, 0.5], ["As", "2e", 0, 0, 0.3091], ["P", "4h", "1/3", "2/3", 0.1799]], "relaxed_in": "r²SCAN+rVV10", "starting_structure": "a calculated one from the Open Quantum Materials Database"}, "ground_state": {"method": "r²SCAN+rVV10", "program": "dft", "energy_above_hull_meV_per_atom": 24, "magnetic_order": "none"}, "notes_on_the_results": {"notes": ["By Löwdin's projections, As's p orbital along the axis of Vzz holds 0.96 electrons, and the two across it 1.43 each on average. These counts move charge from anions to cations, so they compare only between sites with like neighbours, and to about 0.03 electron. In our tests such counts followed large changes of a gradient, but not always those of about 10%.", "The remaining notes are on the crystal's structure and ground state.", "At its size, the gap in r²SCAN+rVV10 is typically 20 to 40% too narrow, by our tests, and can be under half the real one."]}, "run_times": {"this_property": ["r²SCAN+rVV10 single point with electric field gradients (12 atoms, 150 k-points): 35 s on 4 vCPUs (AMD EPYC).", "r²SCAN+rVV10 single point (12 atoms, 150 k-points): 37 s on 4 vCPUs (AMD EPYC).", "Together these used 4.8 vCPU-minutes."]}}